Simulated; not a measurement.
{"formula": "BiTeCl", "space_group": "P3m1", "property": "relaxed structure and formation energy", "method": {"name": "r²SCAN+rVV10", "program": "dft", "known_error": "On layered crystals in our tests, it missed measured formation enthalpies by 0.08 eV per atom and volumes by 1.9% on average. Its competing phases and elements may have used any of our builds. Put on one zero, their energies agreed within 0.13 meV per atom in nine of ten, but about one magnetic run in fifty ended in another state."}, "notes": ["A learned potential took the relaxation's first steps, and DFT finished it. No distortion of lower symmetry was looked for, except any that an order of spins or orbitals brings, so the crystal may be unstable against one.", "The values with spin–orbit coupling rest on a further run, with no atom moved. All the others leave it out. In our tests on four compounds of Pb, formation energies lay 0.12 eV per atom below measured enthalpies on average without the coupling, and 0.03 below with it.", "The hull is built from a list of measured and predicted phases of these elements, in the same method. Most of those were relaxed by a learned potential and then loosely by DFT, which in a few left the potential's cell as it was.", "Without spin–orbit coupling, which lowers free atoms of Tl, Pb, Bi and Po, the cohesive energy is too high.", "The formation energy is relative to rhombohedral Bi, trigonal Te and Cl₂ molecules.", "Without spin–orbit coupling, the gap in r²SCAN+rVV10 of a compound of Pb, Bi or Po can be far wider than the real one, as it is in PbTe and Bi₂Te₃.", "With spin–orbit coupling a gap in r²SCAN+rVV10 is usually too narrow, so it needn't be nearer the real one than the gap without."], "values": {"formation_energy_eV_per_atom": -0.717, "energy_above_hull_meV_per_atom": 0, "cohesive_energy_eV_per_atom": 2.84, "band_gap_eV": 1.55, "gap_is_direct": false, "least_direct_gap_eV": 1.57, "density_g_per_cm3": 6.24, "volume_Å3_per_atom": 32.98, "magnetic_order": "none", "formation_energy_with_spin_orbit_eV_per_atom": -0.641, "band_gap_with_spin_orbit_eV": 0.63, "least_direct_gap_with_spin_orbit_eV": 0.66, "dimensions_of_bonding": 2, "is_polar": true, "nearest_neighbours_Å": {"Bi–Cl": 2.97, "Bi–Te": 3.01}, "neighbours": {"Bi": "3 Cl at 2.97 Å and 3 Te at 3.01 Å", "Te": "3 Bi at 3.01 Å", "Cl": "3 Bi at 2.97 Å"}, "lowest_mixture_of_other_formulas": [{"formula": "Bi2Te3", "space_group": "R-3m", "share_of_atoms": 0.556, "formation_energy_eV_per_atom": -0.268, "structure_is_from": "the Materials Project"}, {"formula": "BiCl3", "space_group": "Cmc2_1", "share_of_atoms": 0.444, "formation_energy_eV_per_atom": -1.23, "structure_is_from": "our own calculations"}], "energy_above_that_mixture_meV_per_atom": -22}, "measured": ["Measured on BiTeCl (polar hexagonal layered, P63mc): band gap 0.7 eV (optical spectroscopy).", "Measured on BiTeCl (P63mc): band gap 0.77 eV (an absorption edge that doping may raise slightly, at 5 K, by infrared transmission, on thin flakes).", "Measured on BiTeCl (P63mc): formation enthalpy -0.5709 eV/atom (298 K, from decomposition vapour pressure data).", "Measured on BiTeCl (P63mc): formation enthalpy -165 kJ/mol (give or take 0.023, at 298 K, from vapour pressures).", "Measured on BiTeCl (P63mc): formation enthalpy -165.2 kJ/mol (298 K, from decomposition vapour pressure data)."], "structure": {"cell": {"a": 4.253, "c": 6.316}, "sites": [["Bi", "1a", 0, 0, 0], ["Te", "1b", "1/3", "2/3", 0.2765], ["Cl", "1c", "2/3", "1/3", 0.7341]], "relaxed_in": "r²SCAN+rVV10", "before_relaxation": {"source": "a calculated one from the Alexandria database", "space_group": "P3m1", "cell": {"a": 4.302, "c": 6.926}, "sites": [["Bi", "1a", 0, 0, 0], ["Te", "1b", "1/3", "2/3", 0.2545], ["Cl", "1c", "2/3", "1/3", 0.7612]]}}, "notes_on_the_results": {"notes": ["Through its 3 Te and 3 Cl, Bi shares edges with 6 Bi.", "The strongest bonds, judged by their lengths, form layers, and the shortest contact between those is Te–Cl at 3.79 Å.", "Another structure of this formula, one from the Materials Project in space group P6_3mc, is level with the crystal, and has nearly the same volume.", "The relaxed crystal is itself among the listed phases, one built by analogy with a form of BiTeBr.", "No moments survive from a start with parallel spins.", "The band gap is indirect, from a point near k = (0.04, 0.01, 0.5) to A. At their nearest, the two edges' k-points lie 0.07 Å⁻¹ apart. The least direct gap lies at A. Here k is in the reciprocal axes of the conventional cell."]}, "run_times": {"relaxation_and_ground_state": ["The learned potential PET-MAD, first guess at the structure, which DFT may not use (3 atoms): 13 s on 4 vCPUs (AMD EPYC).", "r²SCAN+rVV10 single point, 2 runs (3 atoms): 5 s (72 k-points) and 9 s (108 k-points, spin-polarised) on 4 vCPUs (Intel Xeon).", "r²SCAN+rVV10 relaxation, 2 runs (3 atoms): 11 s (108 k-points, 7 steps) and 16 s (450 k-points, 5 steps) on 4 vCPUs (Intel Xeon).", "r²SCAN+rVV10 single point with band energies, 3 runs (3 atoms, 108 k-points): from 5 s (bands at 15 k-points) to 12 s (bands at 103 k-points) on 4 vCPUs (Intel Xeon), summing to 25 s.", "r²SCAN+rVV10+SOC single point with band energies (3 atoms, 72 k-points, bands at 9 k-points): 9 s on 4 vCPUs (Intel Xeon).", "r²SCAN+rVV10+SOC single point with band energies (3 atoms, 72 k-points, with a search for the band edges over many further k-points): 4 s on 16 vCPUs (Intel Xeon).", "Together these used 6.9 vCPU-minutes."]}}